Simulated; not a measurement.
{"formula": "BiCdS2Br", "space_group": "C2/m", "property": "effective masses", "method": {"name": "r²SCAN without spin–orbit coupling or phonons, as the bare bands' conductivity masses, averaged over each edge's carriers at 300 K", "program": "The DFT code and BoltzTraP2 26.3.1", "known_error": "Without spin–orbit coupling, masses in compounds of Tl, Pb, Bi, Po or At can be far off, and in our tests on two lead chalcogenides were about four times the measured ones or more."}, "notes": ["A carrier's mass is the harmonic mean over directions.", "The distance to the next band is the least at one k-point, among the states within 0.1 eV of the edge.", "Spin–orbit coupling on its heavy atoms can change the masses markedly.", "Coordinates of k are in the reciprocal axes of the conventional cell.", "The remaining notes are on the crystal's structure and ground state.", "Without spin–orbit coupling, the gap in r²SCAN of a compound of Pb, Bi or Po can be far wider than the real one, as it is in PbTe and Bi₂Te₃.", "With spin–orbit coupling a gap in r²SCAN is usually too narrow, so it needn't be nearer the real one than the gap without."], "values": {"electron_mass_mₑ": 0.4, "electron_masses_by_direction_mₑ": {"along b": 0.2, "at 3° from c": 0.43, "at 3° from the normal to the bc plane": 3.5}, "electron_density_of_states_mass_mₑ": 0.84, "effective_density_of_conduction_states_at_300_K_per_cm3": 1.9e+19, "conduction_bottom_at": "zone-boundary point k = (1, 0, 0)", "distance_to_the_next_conduction_band_eV": 0.4, "hole_mass_mₑ": 1.1, "hole_masses_by_direction_mₑ": {"along b": 0.92, "at 4° from the normal to the bc plane": 1.0, "at 4° from c": 1.8}, "hole_density_of_states_mass_mₑ": 1.3, "effective_density_of_valence_states_at_300_K_per_cm3": 3.6e+19, "valence_top_at": "zone-boundary point k = (1, 0, 0)", "distance_to_the_next_valence_band_eV": 0.24}, "structure": {"cell": {"a": 13.073, "b": 4.03, "c": 9.656, "beta": 91.58}, "sites": [["Bi", "4i", 0.283, 0, 0.1941], ["Cd", "2a", 0, 0, 0], ["Cd", "2c", 0, 0, 0.5], ["S", "4i", 0.0812, 0, 0.7564], ["S", "4i", 0.3563, 0, 0.9464], ["Br", "4i", 0.3625, 0, 0.57]], "relaxed_in": "r²SCAN", "starting_structure": "a measured one from the Crystallography Open Database"}, "ground_state": {"method": "r²SCAN", "program": "dft", "energy_above_hull_meV_per_atom": 0, "magnetic_order": "none"}, "run_times": {"this_property": ["r²SCAN single point with band energies, 2 runs (10 atoms, 40 k-points): 10 s (bands at 1 k-point) and 21 s (bands at 69 k-points) on 4 vCPUs (AMD EPYC).", "r²SCAN single point with band energies, 4 runs (10 atoms, 40 k-points): from 12 s (bands at 265 k-points) to 16 s (bands at 295 k-points) on 16 vCPUs (AMD EPYC), summing to 54 s.", "BoltzTraP2, band interpolation and Boltzmann transport (10 atoms, 5 bands, 597 irreducible k-points): 7 s on 4 vCPUs (AMD EPYC).", "Together these used 17 vCPU-minutes."]}}